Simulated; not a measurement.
{"formula": "GeMoO4", "space_group": "I4_1md", "property": "relaxed structure and formation energy", "method": {"name": "r²SCAN+U (U = 2.7 eV on Mo)", "program": "dft", "known_error": "On oxides and halides with a U in our tests, it missed measured formation enthalpies by 0.03 eV per atom and volumes by 1% on average. Its competing phases and elements may have used any of our builds. Put on one zero, their energies agreed within 0.13 meV per atom in nine of ten, but about one magnetic run in fifty ended in another state."}, "notes": ["A learned potential took the relaxation's first steps, and DFT finished it. No distortion of lower symmetry was looked for, except any that an order of spins or orbitals brings, so the crystal may be unstable against one.", "The hull is built from a list of measured and predicted phases of these elements, in the same method. Most of those were relaxed by a learned potential and then loosely by DFT, which in a few left the potential's cell as it was.", "The energies of the metals with a U, and of O₂, F₂ and Cl₂, each have a shift that is fitted to measured formation enthalpies.", "A label such as O1 counts that element's sites, in the structure's order.", "The formation energy is relative to diamond Ge, Mo's fitted energy and O₂'s fitted energy.", "Our list of phases has no other structure of this formula, so none was compared.", "The gap in r²SCAN+U may be too narrow, but a U on Mo or W can also open a gap in a crystal that is really a metal.", "r²SCAN+U can choose the wrong magnetic order, or give one to a crystal that really has none."], "caution": "Some of these results are doubtful; see the notes after them.", "structure": {"cell": {"a": 6.404, "c": 6.113}, "sites": [["Ge", "4a", 0, 0, 0], ["Mo", "4a", 0, 0, 0.4978], ["O", "8b", 0, 0.304, 0.0169], ["O", "8b", 0, 0.3067, 0.485]], "relaxed_in": "r²SCAN+U (U = 2.7 eV on Mo)", "before_relaxation": {"source": "a calculated one from the Alexandria database", "space_group": "I4_1md", "cell": {"a": 6.518, "c": 6.2}, "sites": [["Ge", "4a", 0, 0, 0], ["Mo", "4a", 0, 0, 0.4976], ["O", "8b", 0, 0.3051, 0.0158], ["O", "8b", 0, 0.3071, 0.4843]]}}, "values": {"formation_energy_eV_per_atom": -1.952, "energy_above_hull_meV_per_atom": 32, "band_gap_eV": 0.42, "gap_is_direct": false, "least_direct_gap_eV": 0.99, "density_g_per_cm3": 6.16, "volume_Å3_per_atom": 10.44, "magnetic_order": "ferromagnetic", "kind_of_order_is_decided_in_this_method": true, "net_moment_μB_per_formula_unit": 2.0, "dimensions_of_bonding": 3, "is_polar": true, "nearest_neighbours_Å": {"Ge–O": 1.9, "Mo–O": 1.97}, "neighbours": {"Ge": "6 O (4 at 1.90 and 2 at 1.95 Å) [GeO₆ octahedron, angles 82 to 98°]", "Mo": "6 O (2 at 1.97, 2 at 2.03 and 2 at 2.07 Å) [MoO₆ octahedron, angles 75 to 105°]", "O1": "2 Ge at 1.90 and 1.95 Å and 1 Mo at 2.07 Å", "O2": "1 Ge at 1.90 Å and 2 Mo at 1.97 and 2.03 Å"}, "shortest_distances_of_other_pairs_Å": {"Ge–Mo": 3.04, "Ge–Ge": 3.55, "Mo–Mo": 3.55}, "lowest_mixture_of_other_formulas": [{"formula": "GeO2", "space_group": "P4_2/mnm", "share_of_atoms": 0.5, "formation_energy_eV_per_atom": -1.917, "structure_is_from": "the Materials Project"}, {"formula": "MoO2", "space_group": "P4_2/mnm", "share_of_atoms": 0.5, "formation_energy_eV_per_atom": -2.052, "structure_is_from": "the Materials Project"}], "energy_above_that_mixture_meV_per_atom": 32}, "notes_on_the_results": {"notes": ["Through its 6 O, Ge shares edges with 2 Mo, and corners with 4 Ge (Ge–O–Ge 134°) and 4 Mo. Through its 6 O, Mo shares edges with 2 Ge, and corners with 4 Ge and 4 Mo (Mo–O–Mo 125°).", "The gap depends on the magnetic order: on the k-points of the final runs in r²SCAN+U, an order with opposed spins at +10.7 meV per Mo has a gap about 0.5 eV wider than the given order's.", "Occupations of the d shells' natural orbitals, out of 1 for each spin, with U = 2.7 eV on Mo: Mo, majority 0.97, 0.94, 0.36 × 2, 0.35 and minority 0.32, 0.31, 0.19, 0.16, 0.08.", "The electrons with a U may settle in several states, and this is the lowest that a search found in this cell.", "The band gap is indirect, from the zone-boundary point k = (1, 0, 0) to Γ. Both edges of the gap belong to the majority spin. The least direct gap within one spin lies at a point near k = (0, 0, 0.22). Here k is in the reciprocal axes of the conventional cell."]}, "run_times": {"relaxation_and_ground_state": ["The learned potential PET-MAD, first guess at the structure, which DFT may not use (12 atoms): 9 s on 4 vCPUs (Intel Xeon).", "r²SCAN+U single point, 14 runs (12 atoms): from 7 s (45 k-points, spin-polarised, light settings) to 29 s (7×7×7 k-mesh, spin-polarised) on 4 vCPUs (AMD EPYC), summing to 3.8 min.", "r²SCAN+U single point, 7 runs (spin-polarised): from 10 s (24 atoms, 96 k-points, light settings) to 80 s (48 atoms, 96 k-points) on 16 vCPUs (AMD EPYC), summing to 3.4 min.", "r²SCAN+U search for the lowest filling of the orbitals, 2 runs (12 atoms, 3×3×3 k-mesh, spin-polarised, light settings): 6 to 26 s each on 4 vCPUs (AMD EPYC).", "r²SCAN+U relaxation, 4 runs (spin-polarised): from 12 s (12 atoms, 192 k-points, 6 steps) to 84 s (48 atoms, 54 k-points, 6 steps) on 16 vCPUs (AMD EPYC), summing to 2.5 min.", "r²SCAN+U relaxation (12 atoms, 192 k-points, 8 steps): 23 s on 4 vCPUs (AMD EPYC).", "r²SCAN+U single point with band energies (12 atoms, 384 k-points, bands at 94 k-points, spin-polarised): 16 s on 16 vCPUs (AMD EPYC).", "r²SCAN+U single point with band energies (12 atoms, 384 k-points, bands at 12 k-points, spin-polarised): 24 s on 4 vCPUs (AMD EPYC).", "Together these used 2.0 vCPU-hours."]}}